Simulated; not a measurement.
{"formula": "Pd4Au3Al2", "space_group": "C2/m", "property": "optical response and colour of a metal", "method": {"name": "r²SCAN", "program": "dft", "known_error": "In our tests on 21 metals, its reflectance near 633 nm missed the measured one by 4 percentage points in the median, but by 19 to 28 in copper, TiN and AuAl₂, and in an earlier test by 38 in VN."}, "notes": ["The spectrum is that of independent particles, without local fields or spin–orbit coupling. The free electrons' damping isn't calculated, but taken as 0.1 eV. The transitions between bands are smeared by 0.1 eV, and their lifetimes, which would smooth peaks and dips, are left out.", "A reflectance is a flat surface's at normal incidence, and the colour is that of its mirror reflection in daylight. They and ε are means over polarisations. The film is free-standing and has that mean ε, and the sunlight is AM1.5G. The sphere is far smaller than the wavelength, and a value for a range is a mean over photon energy.", "r²SCAN puts the filled d bands of Au too high, so any transitions from them begin too low, in a true metal by some tenths of an eV.", "The lowest plasmon is taken as the first energy at which ε₁ rises through zero with an ε₂ under 2, or under 5 if that zero is sharp."], "values": {"unscreened_plasma_energy_of_free_electrons_eV": 5.98, "least_unscreened_plasma_energy_over_polarisations_eV": 4.58, "polarisation_of_plasmon_and_onset": "in the direction in which the crystal conducts best", "lowest_plasmon_eV": null, "interband_onset_eV": null, "reflectance_percent": {"450 nm": 49, "550 nm": 58, "633 nm": 62, "650 nm": 63}, "permittivity_at_633_nm": {"ε1": -7.9, "ε2": 13}, "interband_ε2": {"0.5 eV": 66, "0.75 eV": 38, "1 eV": 24, "1.25 eV": 17, "1.5 eV": 18, "2 eV": 13, "3 eV": 8.5, "5 eV": 5.4}, "plasmonic_quality_−ε1/ε2_at_633_nm": 0.59, "colour_CIELAB": {"L*": 81, "a*": 0, "b*": 9, "C*": 9}, "sunlight_absorbed_by_an_opaque_piece_percent": 33, "daylight_through_a_10_nm_film_percent": 33, "width_of_hyperbolic_range_eV": 0.0, "absorption_of_a_small_sphere_in_water_um2_per_um3": {"400 to 700 nm": 24, "700 to 1350 nm": 4.8}, "mean_interband_ε2_from_800_to_2500_nm": 29}, "structure": {"cell": {"a": 8.687, "b": 3.819, "c": 8.659, "beta": 102.21}, "sites": [["Pd", "4i", 0.0162, 0, 0.3162], ["Pd", "4i", 0.3202, 0, 0.1175], ["Au", "2a", 0, 0, 0], ["Au", "4i", 0.3404, 0, 0.4433], ["Al", "4i", 0.3264, 0, 0.7808]], "relaxed_in": "r²SCAN", "starting_structure": "a calculated one from the Alexandria database"}, "ground_state": {"method": "r²SCAN", "program": "dft", "energy_above_hull_meV_per_atom": 86, "magnetic_order": "none"}, "notes_on_the_results": {"notes": ["The free electrons' plasma energy is 5.98 eV (7.1 along a, 6.0 along b and 4.6 perpendicular to the ab plane). The plasmon is given for light polarised in the direction in which the crystal conducts best. That polarisation's ε₁ first rises through zero at 5.51 eV, but with an ε₂ of 4.6 that is too damped to count as a plasmon. With such a loss a zero counts only if its width is under a fifth of its energy, and this one's width is more than that energy. That polarisation has no plasmon up to 24 eV.", "For light polarised in the direction in which the crystal conducts best, the ε₂ of the transitions between bands is already over 1 at 0.3 eV, the lowest energy that is looked at, so no onset is given.", "At 633 nm, depending on the polarisation, the reflectance runs from 59 to 68%, a contrast of 9 points.", "The absorption of a small sphere of it in water has no strong, clear peak between 0.5 and 5 eV, but rises to 73 μm² per μm³ by 5 eV. The sphere's plasmon needs ε₁ near −3.5 and a small ε₂.", "From 4.18 eV to 5.60 eV, ε₁ is negative for one polarisation and positive for another, and that is the widest of several such stretches. But to count as hyperbolic it has to be larger in size than ε₂ in both, and no such range is 0.05 eV wide. Within that stretch it comes nearest at 4.64 eV, where ε is −1.5 + 5.4i at 20° from a and 0.50 + 6.2i at 32° from c."]}, "run_times": {"this_property": ["r²SCAN single point with independent-particle optics (9 atoms, 480 k-points, 240-point k-mesh for the optics, 133 bands, k·p interpolation between the k-points): 2.7 min on 4 vCPUs (Intel Xeon)."]}}